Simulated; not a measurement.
{"material": "amorphous Hf₆₄Lu₃₆ oxynitride with 50% N", "nominal_atomic_percent": {"Hf": 26.06, "Lu": 14.66, "N": 29.64, "O": 29.64}, "how_its_cells_were_made": "The learned potential PET-MAD-S 1.6 cooled 6 melts of about 100 atoms (starting temperature 4400 to 4500 K) at 98 to 290 K/ps, with its pressure corrected to DFT's, to 45% of their starting temperature, and then to 300 K in a few ps. VASP, in r²SCAN+rVV10 without spin, then relaxed each glass's atoms and volume at 0 K. Springs kept the hot anions from pairing. So fast a quench leaves more disorder than a real glass has, and the composition may really crystallise or unmix.", "cell": "Number 3 of 6. One cell's values scatter about the glass's.", "atoms_in_the_cell": {"Hf": 25, "Lu": 15, "N": 29, "O": 29}, "structure": {"method": "A learned potential's quench, last relaxed in r²SCAN+rVV10 by our DFT code.", "cubic_cell_side_angstrom": 11.079, "positions_angstrom": {"Hf": [[0.42, 2.77, 9.61], [2.77, 2.33, 7.28], [3.41, 5.19, 8.6], [9.78, 10.03, 0.92], [8.79, 4.25, 9.44], [1.54, 10.32, 9.72], [4.49, 10.63, 7.77], [8.08, 9.08, 9.44], [7.8, 10.11, 6.36], [6.21, 2.65, 7.9], [1.92, 10.15, 4.89], [1.15, 4.6, 1.17], [4.82, 2.33, 5.01], [10.9, 7.31, 9.84], [9.09, 8.24, 3.77], [3.65, 1.91, 10.27], [4.74, 9.97, 10.97], [4.29, 7.1, 2.62], [5.69, 2.0, 2.15], [10.09, 0.07, 3.88], [5.4, 7.6, 8.98], [9.9, 5.26, 3.8], [8.17, 6.28, 6.86], [2.46, 7.99, 7.67], [0.11, 5.06, 7.33]], "Lu": [[1.89, 6.41, 4.5], [10.35, 0.82, 7.31], [5.87, 4.49, 10.85], [7.08, 1.1, 10.7], [8.6, 3.08, 5.91], [2.86, 7.17, 11.02], [10.64, 8.42, 6.69], [6.6, 5.08, 3.77], [1.08, 2.46, 4.54], [0.9, 8.11, 2.15], [6.49, 10.13, 3.07], [7.54, 7.2, 0.92], [9.46, 2.89, 1.76], [1.33, 0.81, 1.45], [5.17, 7.73, 5.72]], "N": [[7.21, 2.96, 9.69], [0.23, 3.97, 2.9], [9.28, 8.17, 10.73], [8.66, 8.08, 5.84], [0.01, 10.15, 5.53], [9.78, 5.02, 5.81], [6.06, 9.41, 7.22], [0.7, 8.82, 8.64], [6.33, 8.68, 10.55], [0.74, 9.74, 0.42], [5.3, 0.49, 9.59], [2.59, 6.05, 1.94], [1.93, 2.83, 0.2], [1.71, 3.86, 8.24], [4.16, 6.73, 7.47], [8.21, 10.44, 4.36], [10.44, 9.44, 2.79], [4.68, 1.36, 6.8], [3.14, 9.53, 6.47], [3.6, 9.03, 9.37], [1.7, 0.68, 3.57], [10.34, 3.84, 10.96], [1.19, 6.72, 6.52], [4.44, 3.36, 8.76], [10.16, 0.88, 1.82], [10.1, 3.11, 8.08], [4.53, 6.07, 10.13], [10.89, 7.01, 3.77], [9.9, 6.15, 8.45]], "O": [[7.59, 4.38, 7.6], [8.55, 10.78, 10.44], [4.84, 2.75, 0.56], [5.5, 8.46, 3.72], [7.31, 7.26, 8.41], [9.2, 9.88, 7.83], [2.99, 3.2, 5.39], [1.24, 1.42, 6.47], [10.13, 1.82, 5.05], [5.85, 0.1, 1.26], [3.9, 8.59, 1.23], [8.36, 3.79, 3.66], [7.75, 5.43, 10.81], [5.38, 0.84, 3.81], [5.81, 6.03, 1.86], [6.65, 6.17, 5.56], [2.72, 0.84, 8.71], [3.03, 0.19, 0.19], [0.18, 0.75, 9.35], [8.03, 1.11, 6.96], [8.0, 9.02, 2.0], [7.42, 2.4, 1.43], [2.29, 8.47, 3.79], [6.38, 3.23, 5.77], [0.57, 6.56, 0.48], [4.06, 6.33, 4.45], [8.32, 6.43, 2.98], [1.86, 6.43, 9.27], [5.19, 3.51, 3.32]]}}, "density": {"method": "The volume that VASP's r²SCAN+rVV10 gave after the learned potential's quench.", "known_error": "It was 4% from the measured density (root mean square) in 45 oxide glasses and dense films.", "g_per_cm3": 9.72}, "thermal_conductivity": {"method": "Calculated by the harmonic theory of Allen and Feldman, in r²SCAN+rVV10 without spin, by our plane-wave PAW DFT code. That relaxed the cell's atoms again at its volume, to 0.003 eV/Å, and found its force constants by perturbation theory, at 500 eV and Γ. They were interpolated to 4×4×4 wavevectors, with the long-ranged forces of the Born charges. A mode's diffusivity sums its couplings to the others by the heat flux, and we gave that sum's delta function a Gaussian's standard deviation of 1 meV, which is four spacings of the lower half of the modes. The modes have Bose–Einstein statistics, and the structure is frozen at every temperature. Anharmonicity, the long free paths of sound waves, any electrons' heat and a film's interfaces are left out.", "known_error": "It usually reads low, and it failed its check on films. For about 55 bulk oxide glasses at room temperature, it gave a median 0.8 of the measured value, and 0.65 to 1.1 for eight in ten. About a quarter of those were measured as diffusivities, which we multiplied by our own heat capacities. For 19 oxide and nitride films the median was 0.8 too, but that range was 0.5 to 1.6, and it predicted the changes between one laboratory's films no better than assuming none. In–Zn and In–Ga–Zn oxides read 0.45 to 0.75, and no oxide of Hf or Zr could be checked. Other temperatures are nearly unchecked, and the cold values can be much lower still, as Si₃N₄'s was at 100 K.", "at_300_k_w_per_m_k": 0.721, "along_x_y_and_z_at_300_k_w_per_m_k": [0.699, 0.699, 0.765], "by_temperature_w_per_m_k": {"100 K": 0.391, "150 K": 0.512, "200 K": 0.604, "250 K": 0.672, "300 K": 0.721, "400 K": 0.782, "500 K": 0.816, "600 K": 0.837}}, "dielectric_response": {"method": "Perturbation theory in r²SCAN+rVV10 by our DFT code, on a shifted 2×2×2 mesh, with the ions' part from the harmonic modes at Γ. One soft mode can dominate that part in a cell.", "known_error": "These weren't themselves checked against measurements. In 356 oxide cells both constants were a median 2% above those of a method in VASP, whose static constant erred by about 25% against measured oxides. That one was 1.6 to 1.8 times too high for five of nine films with much La or Zr, and only 0.4 to 0.6 of the four highest measured constants, those of Nb₂O₅, SrTa₂O₆, LaLuO₃ and a bismuth borate.", "electronic_dielectric_constant": 5.61, "static_dielectric_constant": 23.6, "mean_born_charges_e": {"Hf": 4.64, "Lu": 3.64, "N": -3.25, "O": -2.63}}, "notes_on_the_results": {"remarks": ["1 of the 6 melts showed Bragg peaks at first, and ended amorphous only when cooled again, faster."]}, "run_times": ["r²SCAN+rVV10 relaxation, perturbation theory with a field and Allen–Feldman sums in our DFT code (98 atoms): 1,066 s on 16 vCPUs (AMD EPYC)."]}